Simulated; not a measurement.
{"formula": "MnO2", "space_group": "P4_2/mnm", "property": "phonon spectrum", "method": {"name": "harmonic phonons by finite displacements in r²SCAN+U", "program": "The DFT code for the forces and phonopy 4.13 for the interpolation, with our own scripts for the force constants and sums", "known_error": "In our tests of r²SCAN on magnetic insulators, mostly with a U, the highest optical frequency at Γ, without any longitudinal shift, was typically 1% from the measured one and at worst 35% (17 crystals), and the entropy, which lacks the spins' part, up to 22% too low (4)."}, "notes": ["The force constants are from frozen waves at 7 distinct wavevectors, on a superlattice that is at least 10 Å across.", "The LO–TO splitting is from Born charges and ε∞ found by perturbation theory with PBEsol+U, on the crystal as relaxed in PBEsol+U, with a U of 3.9 eV on Mn, so the longitudinal modes and the highest frequency are less sure than the rest.", "The sums over the modes are given whether or not the crystal survives to each temperature, and leave out anharmonicity, thermal expansion and the spins' part.", "An instability between the calculated wavevectors could be missed, as could a weak one to a uniform strain.", "The Debye temperature is that of a Debye spectrum with the same mean frequency, and can lie far from the usual one, which rests on the sound waves.", "The dispersion's lines are in the reciprocal axes of the conventional cell, and run from Γ up to the wave that doubles the primitive cell. A point with * is interpolated, which is least sure for the lowest branches, and can make a real mode imaginary. At ζ = 0 the longitudinal modes have their shift for that direction.", "The remaining notes are on the crystal's structure and ground state.", "In our tests on oxides, the gap in r²SCAN with a U missed measured ones by 0.5 eV on average, and was about as often too wide as too narrow.", "r²SCAN+U can choose the wrong magnetic order, or give one to a crystal that really has none."], "values": {"has_imaginary_modes": false, "highest_frequency_cm-1": 813, "optical_frequencies_at_gamma_cm-1": [124, 239, 346, 346, 382, 382, 427, 513, 548, 548, 574, 614, 614, 705, 800], "frequencies_at_zone_boundary_cm-1": {"M": [158, 158, 183, 183, 295, 295, 314, 314, 400, 400, 541, 541, 551, 551, 628, 628, 775, 775], "X": [182, 182, 197, 197, 282, 282, 335, 335, 421, 421, 526, 526, 566, 566, 683, 683, 806, 806], "A": [198, 198, 303, 303, 309, 309, 310, 310, 451, 451, 557, 557, 586, 586, 593, 593, 749, 749], "R": [230, 230, 262, 262, 297, 297, 331, 331, 455, 455, 568, 568, 578, 578, 655, 655, 683, 683], "Z": [259, 259, 290, 290, 302, 302, 328, 328, 447, 447, 526, 526, 585, 585, 604, 604, 745, 745]}, "dispersion_cm-1": {"(ζ, 0, 0)": {"ζ = 0": [0, 0, 0, 124, 239, 346, 360, 382, 427, 443, 513, 548, 548, 574, 614, 705, 768, 800], "ζ = 1/8*": [48, 67, 79, 139, 237, 345, 359, 375, 426, 438, 512, 540, 551, 579, 619, 706, 771, 804], "ζ = 1/4*": [96, 129, 142, 181, 230, 337, 356, 359, 424, 428, 516, 529, 556, 582, 634, 708, 780, 811], "ζ = 3/8*": [142, 177, 181, 212, 235, 315, 341, 346, 421, 423, 523, 525, 558, 576, 658, 701, 793, 813], "ζ = 1/2": [182, 182, 197, 197, 282, 282, 335, 335, 421, 421, 526, 526, 566, 566, 683, 683, 806, 806]}, "(ζ, ζ, 0)": {"ζ = 0": [0, 0, 0, 124, 239, 346, 360, 382, 427, 443, 513, 548, 548, 574, 614, 705, 768, 800], "ζ = 1/8*": [66, 71, 124, 151, 235, 343, 351, 382, 425, 425, 513, 538, 549, 583, 618, 706, 779, 806], "ζ = 1/4*": [122, 124, 205, 220, 220, 303, 328, 369, 411, 422, 520, 527, 551, 584, 624, 694, 790, 804], "ζ = 3/8*": [150, 167, 197, 208, 258, 294, 306, 342, 406, 410, 528, 537, 551, 568, 627, 651, 781, 789], "ζ = 1/2": [158, 158, 183, 183, 295, 295, 314, 314, 400, 400, 541, 541, 551, 551, 628, 628, 775, 775]}, "(0, 0, ζ)": {"ζ = 0": [0, 0, 0, 124, 239, 346, 346, 382, 382, 427, 548, 548, 574, 614, 614, 699, 705, 800], "ζ = 1/8*": [79, 79, 149, 152, 277, 338, 338, 378, 378, 421, 548, 548, 587, 604, 604, 688, 717, 792], "ζ = 1/4*": [152, 152, 210, 277, 320, 320, 357, 369, 369, 403, 535, 535, 590, 590, 603, 670, 732, 773], "ζ = 3/8*": [214, 214, 272, 303, 303, 337, 337, 372, 379, 431, 525, 525, 586, 586, 600, 641, 740, 755], "ζ = 1/2": [259, 259, 290, 290, 302, 302, 328, 328, 447, 447, 526, 526, 585, 585, 604, 604, 745, 745]}}, "density_of_states": {"bin_width_cm-1": 50, "percent_of_modes": [0, 0, 2, 5, 11, 8, 15, 7, 7, 1, 8, 14, 7, 4, 5, 5, 1]}, "mean_frequency_cm-1": 445, "mean_frequency_by_element_cm-1": {"Mn": 337, "O": 499}, "debye_temperature_of_the_mean_frequency_K": 853, "widest_gap_cm-1": 42, "branch_groups": [{"branches": 10, "range_cm-1": [0, 470], "kinetic_energy_percent": {"Mn": 52, "O": 48}}, {"branches": 8, "range_cm-1": [512, 813], "kinetic_energy_percent": {"O": 90, "Mn": 10}}], "zero_point_energy_meV_per_atom": 82.7, "vibrational_free_energy_meV_per_atom": {"50 K": 83, "100 K": 82, "200 K": 78, "298 K": 67, "600 K": 3, "1000 K": -136}, "vibrational_entropy_J_per_K_mol_atoms": {"50 K": 0.2, "100 K": 1.7, "200 K": 7.2, "298 K": 13.1, "600 K": 27.2, "1000 K": 39.1}, "isochoric_heat_capacity_J_per_K_mol_atoms": {"50 K": 0.7, "100 K": 4.3, "200 K": 12.2, "298 K": 17.1, "600 K": 22.4, "1000 K": 24.0}, "isochoric_specific_heat_at_298_K_J_per_g_K": 0.589, "mean_on_site_force_constant_N_per_m": {"Mn": 431, "O": 266}, "rms_displacement_along_one_axis_at_298_K_Å": {"Mn": 0.048, "O": 0.065}, "rms_displacement_along_one_axis_at_0_K_Å": {"Mn": 0.033, "O": 0.051}, "rms_displacement_by_axis_at_298_K_Å": {"Mn": {"c": 0.046, "perpendicular to c": 0.049}, "O": {"c": 0.057, "perpendicular to c": 0.069}}}, "measured": ["The measured heat capacity is 18.26 J/(K·mol of atoms), at 298 K, by adiabatic calorimetry (assessed by Jacob et al., High Temperature Materials and Processes, 2011).", "The measured standard entropy is 17.58 J/(K·mol of atoms), at 298.15 K, by adiabatic calorimetry (Robie and Hemingway, Journal of Chemical Thermodynamics, 1985).", "A measured heat capacity is at constant pressure, and so tends to lie above one at constant volume. It also includes any share of the spins and of the conduction electrons.", "A measured entropy includes any share of the spins and of the conduction electrons, and what expansion adds, which a value at a fixed volume leaves out.", "Measured: heat capacity 54.02 J/(mol K), or 18.01 J/(K·mol of atoms) (rutile, 298 K).", "Measured: heat capacity 54.4 J/(mol K) (pyrolusite).", "Measured: heat capacity 54.14 J/(mol K) (pyrolusite, 298 K).", "Measured on MnO2 (lambda, delithiated spinel, Fd-3m): highest zone-centre phonon 640 cm⁻¹ (powder, ex situ Raman mapping).", "Measured: standard entropy 53 J/(mol K) (pyrolusite, 298 K).", "Measured: standard entropy 53.1 J/(mol K) (298.15 K, evaluated compilation)."], "structure": {"cell": {"a": 4.387, "c": 2.879}, "sites": [["Mn", "2a", 0, 0, 0], ["O", "4f", 0.3052, 0.3052, 0]], "relaxed_in": "r²SCAN+U (U = 1.7 eV on Mn)", "starting_structure": "a calculated one from the Materials Project"}, "ground_state": {"method": "r²SCAN+U", "program": "dft", "energy_above_hull_meV_per_atom": 0, "magnetic_order": "antiferromagnetic"}, "notes_on_the_results": {"notes": ["The optical frequencies at Γ are without the shift of the longitudinal modes, which takes none above the highest.", "The zone's boundary is listed only where a wave doubles the cell. The softest mode there has 74% of its kinetic energy on Mn and 26% on O, and moves the atoms mostly perpendicular to c. Mn moves furthest.", "The forces are those of its calculated antiferromagnetic order at 0 K.", "The remaining notes are on the crystal's structure and ground state.", "The crystal's relaxation began in space group Pnnm with 6 atoms in the primitive cell, and ended within 0.03 Å of the higher symmetry of space group P4_2/mnm."]}, "run_times": {"this_property": ["r²SCAN+U single point (6 atoms, 1,024 k-points, spin-polarised): 23 s on 4 vCPUs (AMD EPYC).", "r²SCAN+U single point, 22 runs (spin-polarised): from 14 s (6 atoms, 1,024 k-points) to 66 s (24 atoms, 256 k-points) on 16 vCPUs (AMD EPYC), summing to 14 min.", "PBEsol+U single point, 13 runs (6 atoms, spin-polarised): from 4 s (90 k-points, light settings) to 18 s (720 k-points) on 4 vCPUs (AMD EPYC), summing to 1.8 min.", "PBEsol+U search for the lowest filling of the orbitals, 2 runs (6 atoms, 54 k-points, spin-polarised, light settings): 3 s each on 4 vCPUs (AMD EPYC).", "PBEsol+U relaxation (6 atoms, 320 k-points, spin-polarised, 11 steps): 36 s on 4 vCPUs (AMD EPYC).", "PBEsol+U relaxation (6 atoms, 648 k-points, spin-polarised, 8 steps): 17 s on 16 vCPUs (AMD EPYC).", "PBEsol+U single point with band energies (6 atoms, 648 k-points, bands at 569 k-points, spin-polarised): 9 s on 16 vCPUs (AMD EPYC).", "PBEsol+U single point with band energies, 2 runs (6 atoms, 648 k-points, bands at 5 k-points, spin-polarised): 14 to 15 s each on 4 vCPUs (AMD EPYC).", "PBEsol+U DFPT permittivity and Born charges with their ground state (6 atoms, 648 k-points, 2,352-point k-mesh for the density and further k-points of its own for the field's response, spin-polarised): 89 s on 16 vCPUs (AMD EPYC).", "phonopy, phonon spectrum and thermal properties from given force constants (6 atoms): 2 s on 4 vCPUs (AMD EPYC).", "phonopy, phonon density of states from given force constants (6 atoms): 2 s on 4 vCPUs (AMD EPYC).", "phonopy, phonon dispersion from given force constants (6 atoms): 2 s on 4 vCPUs (AMD EPYC).", "Together these used 4.5 vCPU-hours."]}}